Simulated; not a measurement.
{"formula": "K3Cd2RhO6", "space_group": "C2/m", "property": "orbital make-up of the electronic states", "method": {"name": "r²SCAN, with Löwdin's projections of the states", "program": "our DFT code", "known_error": "In our tests on 61 crystals, our DFT code and VASP agreed within 0.05 eV on a centre and 1 point on a share nine times in ten, but another choice of orbitals often changes a share by 10 to 60% of itself, and typically moves a centre by 0.1 eV, or by 0.3 for an early metal's d and 0.7 for a metal's p."}, "notes": ["Our DFT code projects the states on free atoms' orbitals, made orthogonal by Löwdin's method, and our own script averages over energy, so counts and shares are approximate.", "A shell's centre is the mean energy of the middle 80% of its filled states, over all its element's atoms, and its marks are the means around their 10% and 90% points. Its count includes its share of the bonds, so a formally empty shell has one too.", "What a shell has below the lowest energy that is counted, as in the 2s bands of N, O and F, is left out, so its count can be short.", "In our tests against measurement (in arXiv:1505.05245 and arXiv:2007.11150), r²SCAN put the d states of Zn and Cd 1.6 to 3.2 eV too high.", "Energies are from the Fermi level, and states are counted down to −12 eV, or −17 for K 3p and Cd 4d. A shell may have gaps between its marks, so its centre is a mean and needn't be a level. Weight in a distant band can pull a mark far out, and the centre too.", "Densities of states are of both spins, and are converged to about 5%, except beside narrow peaks and in dips. Those at the Fermi level are averaged over about 0.1 eV, so beside a steep edge they take in its tail.", "The empty d shell of K isn't projected on, though those of Ca, Sr and Ba are. So the other atoms' figures take in part of that weight, and can read up to about a fifth higher than they would beside one of those three.", "The rest of the states lies in shells that aren't named, such as most elements' outer s, or in no orbital, as between the atoms. Most metals' empty p shells aren't projected on, so their neighbours' counts and shares take in part of that weight.", "The remaining notes are on the crystal's structure and ground state.", "Without a U, r²SCAN can turn an insulating oxide or halide with moments into a metal.", "r²SCAN can give a metal moments that are too large, or that the real one lacks, and can choose the wrong order."], "caution": "The crystal's structure or ground state is in some doubt; see the notes after the results.", "structure": {"cell": {"a": 5.775, "b": 9.989, "c": 6.241, "beta": 107.99}, "sites": [["K", "2a", 0, 0, 0], ["K", "4g", 0, 0.3272, 0], ["Cd", "4h", 0, 0.1661, 0.5], ["Rh", "2d", 0, 0.5, 0.5], ["O", "4i", 0.2745, 0, 0.6866], ["O", "8j", 0.2066, 0.3552, 0.6839]], "relaxed_in": "r²SCAN", "starting_structure": "a calculated one from the Alexandria database"}, "values": {"filled_shells": {"K 3p": {"electrons_per_atom": 5.9, "centre_eV": -13.26, "lower_mark_eV": -13.8, "upper_mark_eV": -13.0}, "Cd 4d": {"electrons_per_atom": 9.9, "centre_eV": -7.19, "lower_mark_eV": -7.4, "upper_mark_eV": -5.8}, "Rh 4d": {"electrons_per_atom": 6.7, "centre_eV": -3.9, "lower_mark_eV": -5.7, "upper_mark_eV": -0.6}, "O 2p": {"electrons_per_atom": 5.1, "centre_eV": -2.61, "lower_mark_eV": -5.4, "upper_mark_eV": -0.9}}, "states_at_the_fermi_level_per_eV_per_atom": 0.17, "mean_states_per_eV_per_atom_in_ranges_from_the_fermi_level": {"−1.5 to 0 eV": 0.59, "−0.3 to 0 eV": 0.18, "0 to 0.3 eV": 0.38, "0 to 1.5 eV": 0.11}, "shares_at_the_fermi_level_percent": {"Rh 4d": 47, "O 2p": 45, "Cd 4d": 1, "the rest": 6}, "states_at_the_fermi_level_per_eV_per_atom_of_its_element": {"Cd 4d": 0.015, "Rh 4d": 0.97, "O 2p": 0.15}}, "ground_state": {"method": "r²SCAN", "program": "our DFT code", "energy_above_hull_meV_per_atom": 0, "magnetic_order": "antiferromagnetic", "kind_of_order_is_decided_in_this_method": false}, "notes_on_the_results": {"notes": ["Within 1.5 eV of the Fermi level the density of states, per eV and atom and averaged over about 0.1 eV, is highest (1.11) at the lower end of that range. Within 1.5 eV of the Fermi level it is lowest (0.000) at +1.45 eV.", "The remaining notes are on the crystal's structure and ground state.", "The magnetic order is undecided, since the lowest states are too close to rank with confidence.", "The ground state leaves out spin–orbit coupling, which is strong on Rh, and can change or remove the moments, and with them the order and any gap."]}, "run_times": {"this_property": ["Our DFT code, r²SCAN single point with density of states (24 atoms, 147 k-points, 1,014-point k-mesh for the density of states, spin-polarised): 1.9 min on 16 vCPUs (AMD EPYC)."]}}